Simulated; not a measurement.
{"material": "amorphous Zn₇₀Mg₂₅In₅ oxide", "family": "amorphous oxide semiconductors", "design": {"base": "Zn", "second": "In", "second_percent": 5, "third": "Mg", "third_percent": 25, "fourth": null, "fourth_percent": 0}, "nominal_atomic_percent": {"In": 2.47, "Mg": 12.35, "O": 50.62, "Zn": 34.57}, "method": "One cell of this glass, which learned potentials quenched from the melt and DFT then relaxed. One cell's values scatter about the glass's. Springs kept the hot anions from pairing. So fast a quench leaves more disorder than a real glass has, and the composition may really crystallise or unmix. VASP then calculated the cells in r²SCAN+rVV10 at one k-point, without spin. A cell counts as relaxed if no force is over 0.15 eV/Å. A learned potential proposes how the ions follow a strain or a field, and directions in which it slides are pinned. That can leave one cell's modulus a fifth too high. The moduli are Voigt's averages, an upper bound. Neighbours are counted within 1.32 times the cation's usual distance to its three nearest anions, and their means are over the cations. The mean bond length averages each kind of bond's median. The formation energy is from the elements' crystals and molecules, whose runs had their own cutoff and k-meshes, with no correction. The electrons' responses are plain r²SCAN's. ε∞ is from our DFT code, by perturbation theory on a 3×3×3 mesh, with the cells as VASP had relaxed them. The ions' part of κ is VASP's, with Born charges from a finite field at one k-point. The spectrum is VASP's, of independent electrons on a 3×3×3 mesh, with the empty bands raised by HSE06's shift. Tauc's line is fitted where α is 30,000 to 200,000 per cm, and no gap is given where it ends well below the cells' lowest transitions. The index is at 633 nm, from our DFT code's ε∞, with that spectrum's dispersion.", "check_against_measurements": {"summary": "Against measurements on dense films and bulk glasses of oxides and oxynitrides, this method's mean error, and its root-mean-square error in a change, were: density 1% low and 5% (45 cases); Young's modulus 18% low and 21% (29 cases); index 1% high and 3% (34 cases); dielectric constant κ 3% low and 37% (76 cases); Tauc gap 13% low and 23% (31 cases, and 1 with no value). Over amorphous materials of all sorts, they were 1% high and 2% for 50 bond lengths, and 1% high and 13% for 53 coordination numbers. No formation energy or thermal conductivity was compared. Those cases had ε∞ from VASP's finite field at one k-point, so the index and κ with our DFT code's ε∞ haven't been compared with measurements.", "properties": {"density": {"bar": "met", "least_change_taken_as_resolved": "12%"}, "Young's modulus": {"bar": "missed, with an error in a change of 21% (23% among films), against a bar of 11% and 64% for predicting no change", "least_change_taken_as_resolved": "26%"}, "refractive index": {"bar": "missed, with an error in a change of 4.1% among films, against a bar of 3.5% and 19% for predicting no change", "least_change_taken_as_resolved": "7%"}, "dielectric constant κ": {"bar": "missed, with an error in a change of 37% (45% among films), against a bar of 15% and 90% for predicting no change", "least_change_taken_as_resolved": "57%"}, "mean bond length": {"bar": "missed, with an error in a change of 2.7% among films, against a bar of 2% and 22% for predicting no change", "least_change_taken_as_resolved": "4%"}, "mean coordination number": {"bar": "missed, with an error in a change of 13% (15% among films), against a bar of 10% and 69% for predicting no change", "least_change_taken_as_resolved": "17%"}}}, "atoms_in_the_cell": {"In": 2, "Mg": 13, "O": 51, "Zn": 35}, "density_g_per_cm3": 4.994, "youngs_modulus_gpa": 90.45, "mean_coordination": 4.22, "mean_bond_length_angstrom": 2.002, "formation_energy_ev_per_atom": -1.837, "static_dielectric_constant": 13.026, "refractive_index": 2.063, "bulk_modulus_gpa": 88.921, "shear_modulus_gpa": 33.992, "electronic_dielectric_constant": 4.001, "hse06_gap_between_levels_at_gamma_ev": 2.417, "failures": [], "structure_from_the_learned_potential": {"cubic_cell_side_angstrom": 10.7, "positions_angstrom": {"In": [[0.918, 2.061, 1.559], [4.523, 6.454, 5.258]], "Mg": [[0.938, 7.925, 4.847], [2.868, 5.059, 9.805], [6.808, 6.66, 10.517], [3.049, 1.925, 10.339], [1.727, 2.47, 6.145], [4.115, 9.201, 3.498], [8.969, 4.195, 0.568], [1.603, 7.547, 1.595], [9.574, 6.118, 2.74], [1.269, 0.117, 4.174], [1.221, 5.211, 4.045], [7.001, 1.01, 7.326], [5.056, 1.251, 1.738]], "O": [[0.727, 0.017, 2.197], [0.202, 1.821, 4.796], [9.256, 7.941, 8.797], [7.637, 2.582, 4.34], [3.935, 5.504, 8.119], [2.724, 5.997, 0.868], [2.491, 9.177, 4.55], [6.84, 2.043, 1.034], [7.973, 8.758, 5.959], [0.748, 8.318, 0.081], [4.677, 0.547, 10.513], [1.691, 3.759, 2.805], [8.319, 4.829, 6.979], [6.515, 5.754, 4.969], [1.37, 6.152, 8.969], [6.454, 10.199, 8.434], [7.952, 4.908, 2.227], [3.649, 3.036, 6.611], [4.358, 3.422, 10.046], [5.64, 5.887, 1.122], [5.516, 10.415, 2.863], [4.952, 7.375, 3.436], [10.592, 9.693, 5.219], [0.877, 4.12, 6.972], [1.304, 8.944, 7.597], [1.576, 0.478, 10.281], [4.631, 8.143, 6.499], [6.452, 2.665, 8.245], [8.815, 0.498, 7.416], [3.344, 8.773, 1.665], [3.032, 1.549, 1.636], [2.792, 1.367, 4.672], [0.721, 6.92, 3.17], [4.987, 3.158, 2.672], [8.226, 10.612, 3.013], [6.697, 8.574, 0.52], [9.636, 2.589, 1.813], [10.109, 7.004, 5.907], [10.297, 5.651, 0.875], [3.386, 0.157, 7.443], [6.579, 7.394, 8.694], [8.995, 10.634, 10.488], [3.838, 8.517, 9.483], [9.976, 4.749, 4.261], [8.203, 7.619, 3.254], [2.474, 6.112, 5.349], [1.617, 3.409, 10.422], [0.673, 1.551, 7.703], [9.481, 2.975, 9.596], [5.939, 0.427, 5.806], [8.03, 5.302, 9.857]], "Zn": [[2.45, 10.382, 1.198], [6.016, 1.97, 9.99], [6.972, 3.331, 2.621], [0.52, 3.32, 8.74], [1.952, 8.032, 9.221], [1.606, 0.037, 8.368], [9.583, 1.131, 9.025], [10.002, 8.64, 7.069], [7.765, 9.174, 9.48], [4.225, 1.299, 6.002], [6.686, 6.256, 2.904], [2.932, 9.24, 6.417], [4.148, 6.873, 1.75], [4.751, 7.228, 8.323], [8.948, 9.386, 4.322], [6.292, 9.205, 6.675], [10.384, 6.775, 9.962], [8.009, 3.783, 8.632], [4.712, 3.69, 7.991], [9.648, 2.891, 3.818], [8.496, 1.007, 1.37], [3.241, 2.666, 3.376], [10.126, 5.083, 6.202], [6.795, 0.713, 4.13], [10.101, 0.832, 6.159], [8.136, 6.449, 8.128], [4.578, 10.252, 8.763], [2.119, 5.602, 7.209], [10.677, 9.997, 0.409], [7.109, 9.141, 2.299], [1.248, 4.783, 1.196], [4.899, 4.155, 1.028], [8.165, 6.987, 5.253], [7.424, 4.119, 5.415], [4.87, 9.185, 0.35]]}}, "structure_relaxed_by_dft": {"cubic_cell_side_angstrom": 10.666, "positions_angstrom": {"In": [[0.918, 2.052, 1.516], [4.507, 6.415, 5.274]], "Mg": [[0.947, 7.889, 4.849], [2.868, 5.03, 9.769], [6.791, 6.654, 10.474], [3.047, 1.914, 10.301], [1.734, 2.458, 6.125], [4.112, 9.165, 3.492], [8.928, 4.174, 0.57], [1.605, 7.534, 1.6], [9.534, 6.1, 2.727], [1.262, 0.112, 4.148], [1.204, 5.197, 4.033], [7.015, 0.993, 7.281], [5.037, 1.254, 1.731]], "O": [[0.723, 0.015, 2.187], [0.215, 1.818, 4.776], [9.219, 7.922, 8.78], [7.62, 2.549, 4.347], [3.921, 5.492, 8.075], [2.716, 5.985, 0.857], [2.484, 9.147, 4.528], [6.804, 2.053, 1.02], [7.943, 8.721, 5.928], [0.739, 8.289, 0.089], [4.649, 0.539, 10.483], [1.668, 3.745, 2.797], [8.295, 4.809, 6.962], [6.491, 5.723, 4.974], [1.359, 6.119, 8.954], [6.429, 10.198, 8.426], [7.922, 4.891, 2.225], [3.656, 3.05, 6.547], [4.349, 3.404, 9.991], [5.618, 5.876, 1.103], [5.501, 10.379, 2.842], [4.943, 7.341, 3.447], [10.569, 9.659, 5.204], [0.889, 4.101, 6.943], [1.299, 8.916, 7.573], [1.55, 0.499, 10.257], [4.601, 8.121, 6.482], [6.447, 2.646, 8.188], [8.814, 0.416, 7.408], [3.337, 8.741, 1.668], [3.026, 1.545, 1.629], [2.784, 1.344, 4.656], [0.71, 6.9, 3.161], [4.967, 3.158, 2.663], [8.217, 10.583, 2.996], [6.691, 8.545, 0.515], [9.612, 2.588, 1.793], [10.079, 6.982, 5.903], [10.246, 5.629, 0.876], [3.358, 0.195, 7.414], [6.548, 7.382, 8.648], [8.954, 10.604, 10.458], [3.81, 8.512, 9.466], [9.922, 4.746, 4.253], [8.188, 7.599, 3.234], [2.452, 6.111, 5.326], [1.626, 3.401, 10.386], [0.659, 1.555, 7.681], [9.458, 2.962, 9.581], [5.925, 0.4, 5.789], [8.008, 5.295, 9.831]], "Zn": [[2.449, 10.343, 1.179], [6.006, 1.925, 9.926], [6.94, 3.324, 2.642], [0.523, 3.331, 8.713], [1.932, 8.009, 9.199], [1.588, 0.035, 8.347], [9.588, 1.121, 8.999], [9.936, 8.645, 7.048], [7.75, 9.176, 9.456], [4.236, 1.303, 5.957], [6.652, 6.237, 2.898], [2.919, 9.236, 6.389], [4.121, 6.821, 1.788], [4.714, 7.218, 8.313], [8.939, 9.336, 4.288], [6.276, 9.144, 6.688], [10.326, 6.746, 9.932], [7.985, 3.772, 8.619], [4.72, 3.687, 7.947], [9.627, 2.884, 3.795], [8.457, 1.022, 1.361], [3.223, 2.66, 3.37], [10.099, 5.064, 6.197], [6.783, 0.689, 4.119], [10.074, 0.825, 6.134], [8.103, 6.435, 8.083], [4.549, 10.226, 8.718], [2.091, 5.62, 7.186], [10.61, 9.946, 0.444], [7.09, 9.12, 2.29], [1.238, 4.782, 1.192], [4.905, 4.137, 1.004], [8.148, 6.944, 5.232], [7.398, 4.084, 5.415], [4.863, 9.154, 0.361]]}}, "run_times": ["r²SCAN response to a field in our DFT code, 4 runs (97 to 104 atoms): 25 to 29 s each on one H100."]}